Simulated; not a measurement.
{"formula": "C18H14F2N2Si", "space_group": "P-1", "property": "refractive index and optical absorption", "method": {"name": "r²SCAN+rVV10 by independent particles, moved to HSE06's gap, without excitons, local fields, phonons or spin–orbit coupling", "program": "dft", "known_error": "In our tests on three crystals of molecules or rare-gas atoms the refractive index was 6 to 9% too high, partly because their relaxed cells are denser than the measured ones."}, "notes": ["Local fields, which are strong in a molecule or a molecular ion, would lower the index most along its bonds, and can halve the birefringence.", "The onsets rest on HSE06's gap, which is too narrow in such crystals, and leave out excitons, which lower a real edge and so take back much of that error, or reverse it. In our two tests, that gap lay 0.3 and 0.4 eV above the measured edge of absorption.", "Coordinates of k are in the reciprocal axes of the conventional cell.", "The remaining notes are on the crystal's structure and ground state.", "In a crystal of molecules, the gap in r²SCAN+rVV10 was typically 35 to 45% narrower than by G₀W₀ in our tests."], "structure": {"cell": {"a": 8.339, "b": 8.977, "c": 10.812, "alpha": 104.87, "beta": 106.83, "gamma": 93.61}, "sites": [["N", "2i", 0.2039, 0.4584, 0.3308], ["N", "2i", 0.2511, 0.4558, 0.4518], ["H", "2i", 0.0299, 0.9093, 0.5413], ["H", "2i", 0.0512, 0.372, 0.0711], ["H", "2i", 0.0708, 0.9071, 0.7739], ["H", "2i", 0.0906, 0.143, 0.9053], ["H", "2i", 0.2109, 0.7018, 0.8607], ["H", "2i", 0.2379, 0.5974, 0.0625], ["H", "2i", 0.242, 0.1911, 0.7773], ["H", "2i", 0.2986, 0.4891, 0.7048], ["H", "2i", 0.2742, 0.0913, 0.5508], ["H", "2i", 0.308, 0.9785, 0.9795], ["H", "2i", 0.4316, 0.2694, 0.387], ["H", "2i", 0.4489, 0.8612, 0.4803], ["H", "2i", 0.4782, 0.0413, 0.2202], ["H", "2i", 0.5128, 0.6569, 0.0294], ["Si", "2i", 0.1209, 0.6938, 0.3106], ["C", "2i", 0.0882, 0.8165, 0.5752], ["C", "2i", 0.1139, 0.8168, 0.7087], ["C", "2i", 0.1355, 0.6991, 0.4868], ["C", "2i", 0.144, 0.2991, 0.1026], ["C", "2i", 0.1672, 0.1701, 0.0101], ["C", "2i", 0.191, 0.701, 0.7569], ["C", "2i", 0.2092, 0.5818, 0.5374], ["C", "2i", 0.2397, 0.5822, 0.6711], ["C", "2i", 0.2386, 0.3324, 0.2387], ["C", "2i", 0.2874, 0.0775, 0.0522], ["C", "2i", 0.3227, 0.7251, 0.2744], ["C", "2i", 0.3432, 0.668, 0.1475], ["C", "2i", 0.359, 0.2393, 0.2812], ["C", "2i", 0.3634, 0.2138, 0.7631], ["C", "2i", 0.3837, 0.1128, 0.1878], ["C", "2i", 0.3812, 0.1577, 0.6361], ["C", "2i", 0.4624, 0.8135, 0.3815], ["C", "2i", 0.4984, 0.7, 0.1285], ["F", "2i", 0.0328, 0.4089, 0.8181], ["F", "2i", 0.0546, 0.8626, 0.312]], "relaxed_in": "r²SCAN+rVV10", "starting_structure": "a measured one from the Crystallography Open Database"}, "values": {"refractive_index_at_long_wavelengths": 1.86, "electronic_permittivity": 3.49, "refractive_index_at_589_nm": 1.98, "refractive_index_at_589_nm_by_polarisation": {"at 43° from a": 1.69, "at 50° from b": 1.83, "at 40° from c": 2.42}, "birefringence_at_long_wavelengths": 0.506, "birefringence_at_589_nm": 0.726, "abbe_number": 6.5, "onset_of_direct_absorption_at_1_per_μm_eV": 3.01, "onset_above_band_gap_eV": 0.07, "onset_of_direct_absorption_at_10_per_μm_eV": 3.01, "direct_absorption_at_589_nm_per_μm": 0, "efficiency_of_an_ideal_solar_cell_0.5_μm_thick_by_direct_absorption_percent": 4.3}, "ground_state": {"method": "r²SCAN+rVV10", "program": "dft", "energy_above_hull_meV_per_atom": 256, "magnetic_order": "none"}, "notes_on_the_results": {"notes": ["Every transition is moved up by 0.71 eV, which makes the least direct gap 3.01 eV, as in HSE06. The band gap in HSE06 is 2.94 eV, and without phonons nothing is absorbed between the two.", "The transition across r²SCAN+rVV10's least direct gap, at a point near k = (0.25, −0.44, 0.09), is weak: its Kane energy 2|p|²/m is 0.13 eV, as a mean over polarisations. The first transition at that point whose mean Kane energy is 1 eV or more lies 2.76 eV higher. But absorption is strong just above that gap, so the transition across the least direct gap doesn't describe the edge.", "Some polarisation reaches 1 per μm at 3.01 eV, and at 3.50 eV all of them do, a spread of 0.48 eV. The first polarisation lies at 47° from c and the last at 35° from b, 89° apart.", "Up to 10 eV, the mean ε₂, smoothed by 0.1 eV, has peaks of 5.0 at 3.2 eV and 5.7 at 6.1 eV.", "The mean indices, the absorption, its onsets and the efficiency are from n and k averaged over the three principal polarisations, whose permittivities are the eigenvalues of the complex tensor. The electronic permittivity is the mean of those eigenvalues in the static limit, and so needn't be the mean index squared.", "Sunlight (AM1.5G) offers 2.2 mA/cm² above the band gap of 2.94 eV, of which a film 500 nm thick on a mirror, with no reflection at its front, absorbs 1.8 by direct transitions. With only the radiative loss of a perfect absorber with that gap, a film's efficiency would be 4.3%.", "The remaining notes are on the crystal's structure and ground state.", "Its volume ends 5% smaller than in the measured structure from which it began. The calculation leaves out thermal and zero-point expansion."]}, "run_times": {"this_property": ["HSE06 single point with band energies (74 atoms, 12 k-points, bands at 7 k-points): 79 s on 32 vCPUs (Intel Xeon).", "r²SCAN+rVV10 single point with independent-particle optics (74 atoms, 36 k-points, 293 bands, k·p interpolation between the k-points): 2.0 min on 16 vCPUs (Intel Xeon).", "r²SCAN+rVV10 single point with independent-particle optics (74 atoms, 36 k-points, 1 k-point for the optics, 96 empty bands): 76 s on 16 vCPUs (Intel Xeon).", "Together these used 95 vCPU-minutes."]}}